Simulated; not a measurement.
{"formula": "CeAlH6", "space_group": "R-3m", "property": "band gap and magnetic moments under pressure", "method": {"name": "r²SCAN, from cells of slightly less and more volume with the shape and atoms relaxed, at 0 K", "program": "dft", "known_error": "In our tests of r²SCAN on nine mostly stiff crystals without moments, the gap's dE/d ln V was on average 1.0 eV from the measured one and its dE/dP 7 meV per GPa, though a soft crystal's error per GPa can be many times that, and those tests say nothing of a magnet's slopes."}, "notes": ["The remaining notes are on the crystal's structure and ground state.", "r²SCAN leaves the 4f electron of trivalent Ce at the Fermi level, which can make an insulator a metal. A partly filled 4f shell has several states in r²SCAN, and a calculation can end in one that is up to 0.1 eV per atom above the lowest.", "Beside the open 4f shell of trivalent Ce, Eu or Yb, the gap in r²SCAN usually opens at the 4f levels, and was 4 to 8 times too narrow in our tests on five oxides.", "r²SCAN can choose the wrong magnetic order, or give one to a crystal that really has none."], "caution": "Some of these results are doubtful; see the notes after them.", "structure": {"cell": {"a": 6.449, "c": 6.233}, "sites": [["Ce", "3a", 0, 0, 0], ["Al", "3b", 0, 0, 0.5], ["H", "18h", 0.1183, 0.8817, 0.6765]], "relaxed_in": "r²SCAN", "starting_structure": "a calculated one, made by putting other elements into a structure from the Materials Project or the Crystallography Open Database and relaxing it with the learned potential PET-OMat"}, "values": {"gap_slope_with_pressure_meV_per_GPa": null, "gap_slope_with_log_volume_eV": null, "least_direct_gap_slope_with_log_volume_eV": null, "log_moment_slope_with_log_volume": null, "hydrostatic_bulk_modulus_GPa": null}, "ground_state": {"method": "r²SCAN", "program": "dft", "energy_above_hull_meV_per_atom": 0, "band_gap_eV": 0.73, "magnetic_order": "antiferromagnetic", "kind_of_order_is_decided_in_this_method": false}, "notes_on_the_results": {"notes": ["Under pressure the cell's shape doesn't follow smoothly, so the numbers that follow may be far off, and don't count as results. With 2% less and more volume (steps of 0.02 in ln V), and the shape and atoms relaxed, in the same magnetic order, the pressure changes by +1.46 and −2.13 GPa, which is a bulk modulus of 89.9 GPa. Each 1% of volume changes a by 0.25% and c by 0.50%. The r²SCAN gap changes by −41 meV when squeezed and by −12 meV when stretched. Those make no single slope. The squeezed side alone gives a dE/d ln V of 2.07 eV and the stretched side −0.58, and neither counts as a result. The least direct gap changes by −37 meV when squeezed and by +11 meV when stretched. Those make no single slope. The squeezed side alone gives a dE/d ln V of 1.84 eV and the stretched side 0.56, and neither counts as a result. The integral of the spin density's size, which is 0.14 μB per atom, changes by −3.35% when squeezed and by −2.83% when stretched. Those make no single slope, as where the spin state changes. The squeezed side alone gives a d ln m/d ln V of 1.68 and the stretched side −1.41, and neither counts as a result.", "Its elastic constants didn't settle whether the structure is mechanically stable, and these results are for it with its symmetry kept.", "The remaining notes are on the crystal's structure and ground state.", "The magnetic order is undecided, since the states that were compared may fill their orbitals differently.", "In its magnetic order, a distortion strains the crystal by up to 0.2%, which is averaged out in the structure that is given."]}, "run_times": {"this_property": ["r²SCAN relaxation in a fixed cell, 11 runs (16 atoms, 240 k-points, spin-polarised): from 58 s (3 steps) to 4.1 min (4 steps) on 16 vCPUs (Intel Xeon), summing to 21 min.", "r²SCAN single point with band energies, 3 runs (16 atoms, 240 k-points, bands at 81 k-points, spin-polarised): 66 s to 1.9 min each on 16 vCPUs (Intel Xeon), summing to 4.5 min.", "Together these used 6.9 vCPU-hours."]}}